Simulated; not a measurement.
{"formula": "CaYCu4", "space_group": "Imm2", "property": "Bader charges", "method": {"name": "r²SCAN, with Bader's analysis of the density", "program": "our DFT code", "known_error": "In our tests on over 100 crystals, our DFT code's and VASP's mean charges of an element differed by 0.01 e in the median, and by about 0.3 e at most, in perchlorates, where our DFT code's match a calculation with all the electrons."}, "notes": ["A Bader charge is not an oxidation state: in a salt it's usually smaller, and in an alloy it also counts how the atoms share the space.", "Our own script averages the atoms' charges, and gives any maximum of the density on a bond between two like atoms of a non-metal or metalloid to those atoms.", "Electrons between the atoms, as in an electride, count as an atom's unless the density has a maximum there."], "structure": {"cell": {"a": 4.255, "b": 6.962, "c": 7.258}, "sites": [["Ca", "2a", 0, 0, 0], ["Y", "2b", 0, 0.5, 0.0931], ["Cu", "4d", 0, 0.1871, 0.3851], ["Cu", "4d", 0, 0.3052, 0.7124]], "relaxed_in": "r²SCAN", "starting_structure": "a calculated one, made by putting other elements into a structure from the Materials Project or the Crystallography Open Database and relaxing it with the learned potential PET-OMat"}, "values": {"mean_charges_e": {"Ca": 1.34, "Y": 1.64, "Cu": -0.74}, "mean_basin_volumes_Å3": {"Ca": 13.4, "Y": 16.4, "Cu": 19.4}}, "ground_state": {"method": "r²SCAN", "program": "our DFT code", "energy_above_hull_meV_per_atom": 22, "magnetic_order": "none"}, "run_times": {"this_property": ["Our DFT code, r²SCAN single point with Bader charges (6 atoms, 864 k-points): 41 s on 4 vCPUs (AMD EPYC)."]}}